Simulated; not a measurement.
{"formula": "NaNbO3", "space_group": "Pmc2_1", "property": "refractive index and optical absorption", "method": {"name": "r²SCAN by independent particles, moved to HSE06's gap, without excitons, local fields, phonons or spin–orbit coupling", "program": "dft", "known_error": "In our tests on 54 crystals with direct gaps over 1.2 eV, it missed the refractive index measured below the gap by 3% on average, while Abbe numbers were about a quarter too high, and absorption near the edge was often only half the measured."}, "notes": ["The onsets share the error of HSE06's gap. In our tests on 25 oxides of early transition metals to which it gave 2 to 4 eV, HSE06 missed the measured gap, mostly an edge of absorption, by 0.4 eV on average, and was usually too wide.", "The remaining notes are on the crystal's structure and ground state.", "The gap in r²SCAN is typically 20 to 30% too narrow, by our tests."], "structure": {"cell": {"a": 7.735, "b": 5.51, "c": 5.579}, "sites": [["Na", "2a", 0, 0.2392, 0], ["Na", "2b", 0.5, 0.2405, 0.0354], ["Nb", "4c", 0.2506, 0.2564, 0.5156], ["O", "2a", 0, 0.1854, 0.4886], ["O", "2b", 0.5, 0.3172, 0.4646], ["O", "4c", 0.2174, 0.4591, 0.1947], ["O", "4c", 0.2847, 0.0417, 0.7726]], "relaxed_in": "r²SCAN", "starting_structure": "a calculated one from the Materials Project"}, "values": {"refractive_index_at_long_wavelengths": 2.14, "electronic_permittivity": 4.59, "refractive_index_at_589_nm": 2.22, "refractive_index_at_589_nm_by_polarisation": {"along a": 2.25, "along b": 2.23, "along c": 2.17}, "birefringence_at_long_wavelengths": 0.069, "birefringence_at_589_nm": 0.084, "abbe_number": 21, "onset_of_direct_absorption_at_1_per_μm_eV": 4.43, "onset_above_band_gap_eV": 0.59, "onset_of_direct_absorption_at_10_per_μm_eV": 4.73, "direct_absorption_at_589_nm_per_μm": 0, "efficiency_of_an_ideal_solar_cell_0.5_μm_thick_by_direct_absorption_percent": 0.0}, "measured": ["The measured optical gap is 3.52 eV, at an unstated temperature, from a diffuse-reflectance Tauc plot, on a powder, taken here to be of the form with space group Pmc2_1 (Li et al., Nanomaterials, 2022).", "A measured optical gap includes the effect of vibrations, which usually narrow it, by as much as 1 eV in the widest gaps. The exciton's binding lowers it too, and only some calculations include that. It can lie above a calculated one where the gap is indirect or forbidden, or where it is read from a Tauc plot, which depends on the kind of transition that is assumed."], "ground_state": {"method": "r²SCAN", "program": "dft", "energy_above_hull_meV_per_atom": 0, "magnetic_order": "none"}, "notes_on_the_results": {"notes": ["Every transition is moved up by 0.95 eV, which makes the least direct gap 3.84 eV, as in HSE06. That is also its band gap.", "The transition across r²SCAN's least direct gap, at Γ, is weak: its Kane energy 2|p|²/m is 0.03 eV, as a mean over polarisations (0.10 along a, 0.00 along b and 0.00 along c). The first transition at that point whose mean Kane energy is 1 eV or more lies 0.73 eV higher.", "Direct absorption that is under 1 per μm, but can still matter in a thick piece, begins at the least direct gap of 3.84 eV.", "Some polarisation reaches 1 per μm at 4.28 eV, and at 4.58 eV all of them do, a spread of 0.30 eV. By axis, it is first reached at 4.28 eV along a, 4.58 eV along b and 4.53 eV along c.", "Up to 11 eV, the mean ε₂, smoothed by 0.1 eV, has peaks of 8.0 at 5.8 eV, 8.7 at 6.7 eV and 4.4 at 9.9 eV."]}, "run_times": {"this_property": ["HSE06 single point (20 atoms, 32 k-points): 17 s on 16 vCPUs (AMD EPYC).", "r²SCAN single point with independent-particle optics (20 atoms, 72 k-points, 36-point k-mesh for the optics, 155 bands, k·p interpolation between the k-points): 89 s on 4 vCPUs (AMD EPYC).", "r²SCAN single point with independent-particle optics (20 atoms, 72 k-points, 1 k-point for the optics, 51 empty bands): 25 s on 4 vCPUs (AMD EPYC).", "Together these used 12 vCPU-minutes."]}}